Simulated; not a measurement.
{"formula": "CrCo2Zn", "space_group": "P4/mmm", "property": "orbital make-up of the electronic states", "method": {"name": "r²SCAN, with Löwdin's projections of the states", "program": "our DFT code", "known_error": "In our tests on 61 crystals, our DFT code and VASP agreed within 0.05 eV on a centre and 1 point on a share nine times in ten, but another choice of orbitals often changes a share by 10 to 60% of itself, and typically moves a centre by 0.1 eV, or by 0.3 for an early metal's d and 0.7 for a metal's p."}, "notes": ["Our DFT code projects the states on free atoms' orbitals, made orthogonal by Löwdin's method, and our own script averages over energy, so counts and shares are approximate.", "A shell's centre is the mean energy of the middle 80% of its filled states, over all its element's atoms, and its marks are the means around their 10% and 90% points. Its count includes its share of the bonds, so a formally empty shell has one too.", "In our tests against measurement (in arXiv:1505.05245 and arXiv:2007.11150), r²SCAN put the d states of Zn and Cd 1.6 to 3.2 eV too high.", "Energies are from the Fermi level, and states are counted down to −12 eV, or −17 for Cr 3d and Zn 3d. A shell may have gaps between its marks, so its centre is a mean and needn't be a level. Weight in a distant band can pull a mark far out, and the centre too.", "Densities of states are of both spins, and are converged to about 5%, except beside narrow peaks and in dips. Those at the Fermi level are averaged over about 0.1 eV, so beside a steep edge they take in its tail.", "The rest of the states lies in shells that aren't named, such as most elements' outer s, or in no orbital, as between the atoms. Most metals' empty p shells aren't projected on, so their neighbours' counts and shares take in part of that weight.", "The remaining notes are on the crystal's structure and ground state.", "r²SCAN puts the magnetic metals Cr, Fe and Co too low in energy beside many of their compounds, so one that has been made can seem unstable, most of all where that element is among its competing phases.", "r²SCAN can give a metal moments that are too large, or that the real one lacks, and can choose the wrong order."], "caution": "The crystal's structure or ground state is in some doubt; see the notes after the results.", "values": {"filled_shells": {"Cr 3d": {"electrons_per_atom": 5.2, "centre_eV": -2.32, "lower_mark_eV": -4.4, "upper_mark_eV": -0.6}, "Co 3d": {"electrons_per_atom": 7.9, "centre_eV": -2.3, "lower_mark_eV": -4.1, "upper_mark_eV": -0.8}, "Zn 3d": {"electrons_per_atom": 10.0, "centre_eV": -7.28, "lower_mark_eV": -7.6, "upper_mark_eV": -6.6}}, "states_at_the_fermi_level_per_eV_per_atom": 0.57, "mean_states_per_eV_per_atom_in_ranges_from_the_fermi_level": {"−1.5 to 0 eV": 1.15, "−0.3 to 0 eV": 0.73, "0 to 0.3 eV": 0.58, "0 to 1.5 eV": 0.79}, "shares_at_the_fermi_level_percent": {"Co 3d": 47, "Cr 3d": 39, "Zn 3d": 1, "the rest": 13}, "states_at_the_fermi_level_per_eV_per_atom_of_its_element": {"Cr 3d": 0.88, "Co 3d": 0.54, "Zn 3d": 0.021}}, "structure": {"cell": {"a": 2.82, "c": 5.834}, "sites": [["Cr", "1a", 0, 0, 0], ["Co", "2h", 0.5, 0.5, 0.2359], ["Zn", "1b", 0, 0, 0.5]], "relaxed_in": "r²SCAN", "starting_structure": "a calculated one from the Alexandria database"}, "ground_state": {"method": "r²SCAN", "program": "our DFT code", "energy_above_hull_meV_per_atom": 151, "magnetic_order": "antiferromagnetic"}, "notes_on_the_results": {"notes": ["Within 1.5 eV of the Fermi level the density of states, per eV and atom and averaged over about 0.1 eV, is highest (1.79) at −1.00 eV. Within 1.5 eV of the Fermi level it is lowest (0.56) at +0.60 eV.", "The remaining notes are on the crystal's structure and ground state.", "The crystal's relaxation began in space group Pmmm with 4 atoms in the primitive cell, and ended within 0.03 Å of the higher symmetry of space group P4/mmm.", "In its magnetic order, a distortion strains the crystal by up to 0.6% and shifts atoms by up to 0.05 Å, which is averaged out in the structure that is given."]}, "run_times": {"this_property": ["Our DFT code, r²SCAN single point with density of states (16 atoms, 270 k-points, 1,584-point k-mesh for the density of states, spin-polarised): 1.7 min on 16 vCPUs (Intel Xeon)."]}}